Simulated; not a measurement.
{"formula": "GaSb", "crystal": "GaSb", "space_group": "F-43m", "property": "how much a point defect lowers the lattice thermal conductivity", "of": {"defect": "Er on Ga's site", "site": "4a (0, 0, 0)", "charge": 0, "unpaired_electrons": 0, "guest's_distance_from_that_site_in_r²SCAN_Å": 2.27, "masses_amu": {"Er": 167.3, "Ga": 69.7}, "1e20_per_cm3_as_percent_of_the_atoms": 0.29}, "series": ["Defects on Ga's site in GaSb, at a charge of 0, as scatterers of heat", "Er on Ga's site in GaSb, at each charge, as a scatterer of heat", "Er on Ga's site in different crystals, at a charge of 0, as a scatterer of heat"], "method": {"programs": "VASP 6.6.1 for the forces, phono3py 4.13 for three-phonon scattering and the Boltzmann equation, FourPhonon 1.3 for four-phonon scattering, and our own scripts for the sum over the three lowest branches, isotope scattering (by Tamura's formula), relaxations, force constants and T-matrix", "steps": ["The defect's spin and starting structure were taken from a separate search of ours in VASP, among several structures. By that search's energies in r²SCAN+rVV10, set against HSE06's band edges, this is its stable charge for Fermi levels from 0 to 0.88 eV above the valence-band top, in a gap of 0.88 eV.", "It was relaxed in r²SCAN in supercells of 64 and 216 sites, and from r²SCAN's structure in HSE06 and in PBEsol in 64, each at that method's own lattice constants. Since one k-point can distort a defect in the small supercell, r²SCAN relaxed it there with 4 symmetric ones, and the force that one alone then leaves was taken out of the other two methods' relaxations. Its distances and stretching constants are given for the large supercell in r²SCAN, and for the small one in the other two.", "In each of those, force constants were calculated for the guest and its first neighbours, and for any far-moved or spin-bearing atoms and their neighbours, by moves of ±0.02 Å, with symmetry used for equivalent atoms. In r²SCAN's small supercell that was done for the nearest 20 atoms, out to about the second neighbours, and every method takes the outer ones' part from there. HSE06 and PBEsol take the change from the small supercell to the large one from r²SCAN. Further out, to about 12 Å, the change in the force constants comes from the defect's strain and the pure crystal's third-order constants.", "Each phonon's rate of scattering is the T-matrix's, which holds to all orders for one defect in an endless crystal (after Mingo and others, 2010). It's averaged over the defect's orientations, multiplied by the concentration, and added to the phonon's other rates. A rate that is given for a frequency is a weighted mean over the phonons within about 12% of it, each scaled to it as the fourth power (or within about 20% and as the square, for the pure crystal's). So near a sharp resonance it can be far from the rate at that very frequency. Mass and bonds interfere, so their separate parts don't add up to the whole. A resonance here is a frequency at which one scattering channel's phase shift rises through an odd multiple of π/2, where that channel scatters as strongly as it can. It may be sharp or very broad, and is counted only if the shift goes on by at least 0.1π before it falls back. The shifts are found with the crystal's spectrum smoothed over about 0.2% of its highest frequency, so a resonance that needs a sharper feature of that spectrum, such as a flat band's edge, isn't counted. In 200 tests on coarser grids of frequencies and wavevectors, 96% gave the same result within 3%. In the others the lowest resonance moved by up to 60%, or was found on only one grid.", "The pure crystal was relaxed in each method, at 0 K and with no thermal expansion. HSE06's was relaxed in r²SCAN with the hybrid's change in the forces and stress added, as found in a supercell of 64 atoms.", "Its harmonic force constants come from moving each atom by ±0.02 Å, in r²SCAN in a supercell of 216 atoms. HSE06's and PBEsol's are those, plus the method's own difference from r²SCAN in 64 atoms. Each supercell has one k-point, away from Γ, and a cutoff of 420 eV. The host's Ga has its d shell in the PAW core. The dipoles' long-range part has VASP's Born charges in PBEsol, and the electronic permittivity in r²SCAN from our DFT code. It's multiplied by 1.07 in HSE06 and 0.92 in PBEsol, as fitted to their distant force constants.", "Its third- and fourth-order constants were fitted to the forces in small, randomly shaken supercells, in r²SCAN and in PBEsol. HSE06 has no fit of its own. It takes r²SCAN's, with the third order multiplied by 1.07, the ratio of the two methods' cubic forces in one shaken supercell.", "The conductivity is the lattice's alone, with three-phonon, four-phonon and natural isotope scattering, and is a mean over directions unless one is named. Relaxation times were summed over a mesh of 29,791 wavevectors, except in the three lowest branches, which our own script summed over 6,000 distinct ones that crowd towards Γ. There the three- and four-phonon rates are interpolated, with the three-phonon ones near Γ calculated on meshes two and four times as fine. For longer waves than were calculated, both are taken to fall as the square of the frequency. What the full solution of the Boltzmann equation adds to the relaxation times' result was taken from a mesh of 9,261 wavevectors, and the tunnelling between branches was added."], "known_error": "This method missed our pass mark against measurements at 300 K. For 11 impurities that give few free carriers, r²SCAN's added thermal resistivity is typically off by a factor of 1.6, either way, where the mark was 1.5. The worst three are off by 2.5 to 3, and the conductivity itself typically by 22%. Of 21 pairs of their samples that differ clearly, 15 are in the right order. A twelfth impurity gave no result. The change in the force constants is cut off beyond the nearest atoms, in every method alike. Against r²SCAN's own forces for a frozen sound wave, on ten dopants, that put the bonds' part of the scattering off by about 10% in the middle of the acoustic band, and by a typical factor of 1.5 (2.7 at worst) at the lowest frequencies tested, either way. Against published calculations of 12 defects, r²SCAN's added resistivity is within 40% for nine. For three shallow dopants it's about two to four times smaller than theirs, which we haven't explained."}, "results": {"r²SCAN": {"mean_conductivity_at_300_K_W_per_m_K": {"pure": 36.0, "1e17 per cm³": 35.6, "1e18 per cm³": 33.0, "1e19 per cm³": 23.5, "1e20 per cm³": 10.9, "1e21 per cm³": 4.17}, "defects_per_cm3_that_lower_it_by": {"a tenth": 1.3e+18, "half": 2.6e+19}, "with_1e20_defects_per_cm3": {"fall_at_300_K_percent": 70, "added_thermal_resistivity_at_300_K_m_K_per_kW": 64, "conductivity_at_300_K_with_part_of_the_scattering_W_per_m_K": {"the change of mass alone": 23.5, "the change of the bonds alone": 12.1}, "other_conductivities_W_per_m_K": {"at 200 K": {"pure": 58.8, "with_defects": 14.3}, "at 400 K": {"pure": 25.2, "with_defects": 8.97}, "at 600 K": {"pure": 15.2, "with_defects": 6.71}, "with boundaries that limit free paths to 20 nm, at 300 K": {"pure": 4.6, "with_defects": 2.76}, "with boundaries that limit free paths to 100 nm, at 300 K": {"pure": 11.0, "with_defects": 4.41}, "with boundaries that limit free paths to 1000 nm, at 300 K": {"pure": 23.4, "with_defects": 6.77}}, "below_which_half_of_the_heat_is_carried_by_relaxation_times_at_300_K": {"frequency_THz": {"pure": 1.2}, "free_path_nm": {"pure": 530}}, "mean_scattering_rates_of_phonons_at_300_K_per_ns": {"0.5 THz": {"by_the_defects": 0.37, "by_their_mass_alone": 0.041, "by_their_bonds_alone": 0.28, "in_the_pure_crystal": 1.8}, "1 THz": {"by_the_defects": 62, "by_their_mass_alone": 1.5, "by_their_bonds_alone": 13, "in_the_pure_crystal": 2.5}, "1.5 THz": {"by_the_defects": 88, "by_their_mass_alone": 31, "by_their_bonds_alone": 86, "in_the_pure_crystal": 15}, "2 THz": {"by_the_defects": 100, "by_their_mass_alone": 16, "by_their_bonds_alone": 100, "in_the_pure_crystal": 44}, "3 THz": {"by_the_defects": 81, "by_their_mass_alone": 2.9, "by_their_bonds_alone": 81, "in_the_pure_crystal": 50}}}, "lowest_resonance": {"frequency_THz": 1.1}, "the_guest's_neighbours": [{"to": "3 Sb", "distance_Å": 2.93, "stretching_constant_eV_per_Å2": 4.7}, {"to": "3 Ga", "distance_Å": 2.99, "stretching_constant_eV_per_Å2": 2.5}, {"to": "3 Sb", "distance_Å": 3.28, "stretching_constant_eV_per_Å2": 1.2}, {"to": "1 Sb", "distance_Å": 4.58, "stretching_constant_eV_per_Å2": 0.1}], "Ga's_neighbours_in_the_pure_crystal": [{"to": "4 Sb", "distance_Å": 2.66, "stretching_constant_eV_per_Å2": 5.1}], "principal_stiffnesses_against_moving_that_atom_alone_eV_per_Å2": {"Er": [5.4, 8.0, 8.0], "Ga in the pure crystal": [7.9, 7.9, 7.9]}}, "PBEsol": {"mean_conductivity_at_300_K_W_per_m_K": {"pure": 29.6, "1e17 per cm³": 29.3, "1e18 per cm³": 27.2, "1e19 per cm³": 19.6, "1e20 per cm³": 9.66, "1e21 per cm³": 3.79}, "defects_per_cm3_that_lower_it_by": {"a tenth": 1.3e+18, "half": 2.9e+19}, "with_1e20_defects_per_cm3": {"fall_at_300_K_percent": 67, "added_thermal_resistivity_at_300_K_m_K_per_kW": 70, "conductivity_at_300_K_with_part_of_the_scattering_W_per_m_K": {"the change of mass alone": 19.5, "the change of the bonds alone": 9.95}, "other_conductivities_W_per_m_K": {"at 200 K": {"pure": 49.8, "with_defects": 12.9}, "at 400 K": {"pure": 20.4, "with_defects": 7.81}, "at 600 K": {"pure": 11.8, "with_defects": 5.68}, "with boundaries that limit free paths to 20 nm, at 300 K": {"pure": 4.13, "with_defects": 2.41}, "with boundaries that limit free paths to 100 nm, at 300 K": {"pure": 9.46, "with_defects": 3.72}, "with boundaries that limit free paths to 1000 nm, at 300 K": {"pure": 19.6, "with_defects": 5.81}}, "below_which_half_of_the_heat_is_carried_by_relaxation_times_at_300_K": {"frequency_THz": {"pure": 1.2}, "free_path_nm": {"pure": 420}}, "mean_scattering_rates_of_phonons_at_300_K_per_ns": {"0.5 THz": {"by_the_defects": 0.46, "by_their_mass_alone": 0.051, "by_their_bonds_alone": 0.38, "in_the_pure_crystal": 1.9}, "1 THz": {"by_the_defects": 56, "by_their_mass_alone": 2.6, "by_their_bonds_alone": 36, "in_the_pure_crystal": 3.7}, "1.5 THz": {"by_the_defects": 82, "by_their_mass_alone": 26, "by_their_bonds_alone": 82, "in_the_pure_crystal": 24}, "2 THz": {"by_the_defects": 130, "by_their_mass_alone": 14, "by_their_bonds_alone": 120, "in_the_pure_crystal": 53}, "3 THz": {"by_the_defects": 170, "by_their_mass_alone": 3.8, "by_their_bonds_alone": 170, "in_the_pure_crystal": 98}}}, "lowest_resonance": {"frequency_THz": 1.1}, "the_guest's_neighbours": [{"to": "3 Ga", "distance_Å": 2.93, "stretching_constant_eV_per_Å2": 3.0}, {"to": "3 Sb", "distance_Å": 2.94, "stretching_constant_eV_per_Å2": 4.1}, {"to": "3 Sb", "distance_Å": 3.18, "stretching_constant_eV_per_Å2": 1.6}, {"to": "1 Sb", "distance_Å": 4.63, "stretching_constant_eV_per_Å2": 0.3}], "Ga's_neighbours_in_the_pure_crystal": [{"to": "4 Sb", "distance_Å": 2.65, "stretching_constant_eV_per_Å2": 5.1}], "principal_stiffnesses_against_moving_that_atom_alone_eV_per_Å2": {"Er": [6.2, 8.0, 8.0], "Ga in the pure crystal": [7.7, 7.7, 7.7]}}}, "structure": {"host": {"cell_in_Å": {"r²SCAN": {"a": 6.136}, "PBEsol": {"a": 6.127}}, "sites_in_r²SCAN": [["Ga", "4a", 0.0, 0.0, 0.0], ["Sb", "4c", 0.25, 0.25, 0.25]], "starting_structure": "a calculated one from the Materials Project"}, "the_guest's_place_in_r²SCAN_as_fractions_of_the_cell": [0.786, 0.786, 0.786], "nearby_atoms_in_r²SCAN_in_Å_from_the_guest_with_x_along_a_and_y_in_the_plane_of_a_and_b": [["Er", 0.0, 0.0, 0.0], ["Sb", -0.18, -0.18, 2.92], ["Sb", -0.18, 2.92, -0.18], ["Sb", 2.92, -0.18, -0.18], ["Ga", -1.82, -1.82, 1.52], ["Ga", -1.82, 1.52, -1.82], ["Ga", 1.52, -1.82, -1.82], ["Sb", -3.27, -0.21, -0.2], ["Sb", -0.21, -3.27, -0.2], ["Sb", -0.21, -0.21, -3.27], ["Sb", 2.64, 2.64, 2.65]]}, "notes": {"on all the methods": ["These values are for this defect alone, spread at random, with no clusters or precipitates. The higher concentrations may be far more than the crystal can dissolve.", "The 4f electrons of Er are held in the core, as many as Er³⁺ has.", "In r²SCAN the guest has moved 2.3 Å off the site of the Ga that it replaces, so it isn't a plain substitution, and is more like an interstitial beside a vacancy.", "Spin–orbit coupling is left out.", "In r²SCAN, the added resistivity at 1e20 per cm³ changes by 2.2% without the finest mesh of wavevectors, by relaxation times, and by 0.93% if the second neighbours' own force constants come from the strain alone.", "In the small supercell, one k-point leaves a force of up to 0.15 eV/Å in r²SCAN on the structure that was relaxed with several. So the defect feels its periodic images strongly there, and the other methods' differences from r²SCAN are less sure.", "The pure crystal's band gap closes, or nearly so, at Γ in PBEsol. The supercells' k-points avoid Γ, and have a gap.", "The pure crystal's own force constants and scattering rates were calculated once beforehand, in 258 core-hours, which the runs below leave out."], "on r²SCAN": ["Left free, it lost some of the symmetry of r²SCAN's structure in the small supercell, but gained only 2 meV by that. The single k-point lacks that symmetry too and is the likely cause, so it was relaxed again with the symmetry held, and that is the structure used."], "on PBEsol": ["Left free, it lost some of the symmetry of r²SCAN's structure in the small supercell, but gained only 3 meV by that. The single k-point lacks that symmetry too and is the likely cause, so it was relaxed again with the symmetry held, and that is the structure used."]}, "run_times": ["r²SCAN relaxation in VASP, 4 runs (64 to 216 atoms): 633 to 1,684 s each on 32 vCPUs (AMD EPYC, Intel Xeon).", "r²SCAN relaxation in VASP (64 atoms): 111 s on 16 vCPUs (AMD EPYC).", "r²SCAN force constants in VASP (64 atoms): 1,486 s on 16 vCPUs (AMD EPYC).", "the change in the force constants, and the supercell's stability, 4 runs: 1 to 3 s each on 4 vCPUs (AMD EPYC, Intel Xeon).", "r²SCAN force constants in VASP, 4 runs (216 atoms): 1,364 to 2,541 s each on 32 vCPUs (AMD EPYC, Intel Xeon).", "the T-matrix, and the Boltzmann equation in phono3py, 3 runs: 291 to 407 s each on 16 vCPUs (Intel Xeon).", "the scattering's phase shifts, for any resonances, 3 runs: 54 to 101 s each on 16 vCPUs (AMD EPYC).", "HSE06 relaxation in VASP, 2 runs (64 atoms): 2,817 to 3,016 s each on 16 vCPUs (AMD EPYC).", "HSE06 force constants in VASP, 2 runs (64 atoms): 9,106 to 13,533 s each on 16 vCPUs (AMD EPYC).", "PBEsol relaxation in VASP, 2 runs (64 atoms): 156 to 186 s each on 16 vCPUs (AMD EPYC).", "PBEsol force constants in VASP (64 atoms): 464 s on 16 vCPUs (Intel Xeon)."]}